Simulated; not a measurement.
{"material": "amorphous SiO₂/largely crystalline HfO₂ with an oxide layer of 50% Ag and 50% Mg", "family": "dipole layers between amorphous silica and largely crystalline hafnia", "design": {"dopant": "Mg", "codopant": "Ag", "share": 50}, "added_cations_1e14_per_cm2": {"Ag": 3.63, "Mg": 3.63}, "method": "Learned potentials made this structure. NEP89 quenched the two films, and PET-MAD relaxed them, and then, with every mass set to 25 u, melted the middle of the stack at 5000 K, held it at 3200 K for 4.5 ps, cooled it to 1400 K in 9 ps and then to 100 K, and relaxed it. r²SCAN at 500 eV (PAW, Γ point, dipole correction) then relaxed it for up to 12 steps, towards 0.12 eV/Å. Atoms tagged 0 stayed where the potentials put them, and those tagged 2 moved as one body. The undoped stacks' and crystalline oxides' values were calculated beforehand in the DFT code, with the same PAW files. A threshold shift is the vacuum step of a blank, which is the same stack with a layer of HfO₂, less this stack's.", "check_against_measurements": "This method missed its check: for six elements, differences between mean shifts were 0.32 V off, where 0.25 was allowed and predicting no change gives 0.44. That supports a large change's direction, and not its size. The other quantities are unchecked. No measured shift was compared for Ag.", "limits": "There is no silicon channel, gate metal or fixed charge, and the layer was put at the interface by hand. The potentials have no explicit long-range electrostatics. PET-MAD's energies favour large dipoles more than r²SCAN's do, so it probably exaggerates differences between layers. The slab's free faces can set its gap. The melt's height is fixed by an assumed volume for each oxide, which the added thickness mostly repeats.", "note": "This is one small glass. Its step scatters from glass to glass by 0.6 to 1.2 V, depending on the layer, so only the mean of many is a prediction. A state's shares are as the DFT code divides it among the atoms, and another division would give other shares.", "zero_of_the_shifts": "The blank only adds HfO₂ to HfO₂, which should shift nothing, yet its vacuum step lies 0.26 ± 0.05 V from that of the stack with no layer, for an unknown cause. So the zero of these shifts is unsure by about that much, and those from the blank were mostly more negative than the measured ones.", "threshold_shift_of_all_cells_V": {"mean": -0.776, "standard_error": 0.081, "cells": 123, "mean_from_the_stack_with_no_layer": -0.506}, "r2SCAN": {"vacuum_step_hafnia_less_silica_eV": -0.936, "slab_gap_eV": 2.794, "highest_filled_state_shares": {"O": 0.46, "Si": 0.0, "Hf": 0.04, "Ag": 0.5, "Mg": 0.0}, "lowest_empty_state_shares": {"O": 0.45, "Si": 0.03, "Hf": 0.07, "Ag": 0.43, "Mg": 0.02}, "threshold_shift_V": -0.991, "largest_force_left_eV_per_angstrom": 0.1, "dopants": {"Ag": {"effective_coordination_number": 3.98, "oxygen_bond_angstrom": 2.401, "share_of_its_oxygens_on_Si": 0.35, "share_of_its_oxygens_on_Hf": 0.82}, "Mg": {"effective_coordination_number": 4.42, "oxygen_bond_angstrom": 2.008, "share_of_its_oxygens_on_Si": 0.24, "share_of_its_oxygens_on_Hf": 0.88}}, "Si_O_Si_bridges": 43, "oxygens_on_one_Si": 10, "O_O_bonds": 0}, "structure_from_the_learned_potentials": {"cell_angstrom": [10.5, 10.5, 28.0], "elements": "O O O O Si O O Si Si Si O O Si O O O O Si Si O O O O O Si Si O Si O O O O O Si Si Si O Si Si Si Si O O O O O O Si O O O O O O O O O O Si Si Si O O Si O O Si O O O Si O O O O O Hf O O Hf O O O O Hf O O O O O O O Hf O Hf O Hf O O Hf O O Hf Hf Hf Hf O Hf Hf O O Hf O O Hf O O O O O O Hf Hf O Hf O O O O O Hf Hf Hf O O Hf O Hf O O Hf O O O O Ag O O Mg Ag O Mg O O Ag Mg Ag Mg", "tags": "10110100000110001001000101100101011111111000110110010101111011101001000121111222212212211111221112221112111221121212212121112112121222221221122211111111111111", "positions_angstrom": [[2.278, 6.966, 10.466], [8.428, 9.501, 7.44], [1.341, 2.39, 9.569], [9.843, 6.364, 12.995], [6.46, 1.243, 5.964], [4.758, 8.018, 10.469], [7.334, 5.438, 5.68], [0.918, 10.482, 6.478], [5.293, 10.36, 8.208], [8.407, 6.592, 6.139], [3.147, 2.494, 6.047], [8.445, 4.481, 11.867], [6.325, 7.975, 10.97], [2.041, 4.934, 6.017], [6.105, 4.55, 7.93], [6.341, 0.931, 7.556], [5.326, 0.108, 9.794], [0.314, 2.493, 8.29], [7.405, 8.448, 8.136], [1.357, 10.252, 10.058], [0.814, 1.424, 7.2], [8.409, 8.034, 5.308], [5.873, 8.886, 7.747], [4.614, 5.088, 10.216], [0.693, 5.272, 6.884], [6.639, 8.824, 14.057], [5.28, 1.501, 12.046], [3.574, 0.929, 6.092], [9.287, 2.164, 8.683], [5.288, 2.708, 9.638], [3.861, 0.274, 7.567], [3.479, 0.36, 14.071], [2.281, 0.068, 5.58], [0.262, 9.469, 9.165], [3.48, 7.578, 11.362], [9.947, 5.125, 11.914], [4.065, 6.316, 12.319], [0.908, 6.63, 9.654], [8.96, 1.229, 10.002], [7.415, 4.052, 13.071], [2.576, 10.322, 12.846], [7.872, 6.982, 7.631], [10.147, 10.115, 5.529], [5.003, 0.852, 5.294], [6.423, 8.663, 12.415], [0.014, 7.972, 9.671], [0.218, 3.897, 7.549], [5.818, 1.475, 10.578], [2.293, 1.133, 11.859], [9.927, 5.966, 6.114], [1.153, 6.205, 8.112], [7.349, 5.17, 14.255], [7.592, 0.254, 5.303], [2.996, 8.891, 12.188], [3.555, 4.084, 8.057], [7.477, 1.44, 10.521], [6.59, 6.396, 11.296], [5.872, 4.177, 12.456], [1.166, 1.23, 10.709], [6.264, 4.364, 6.298], [5.32, 5.463, 11.621], [9.38, 10.236, 9.522], [0.021, 5.545, 10.461], [4.898, 4.13, 8.971], [10.104, 1.469, 11.195], [6.743, 2.852, 5.849], [3.355, 4.049, 6.432], [0.408, 3.972, 12.51], [0.94, 9.397, 7.682], [4.732, 4.597, 5.743], [8.635, 9.6, 5.831], [7.336, 8.419, 9.781], [4.749, 9.858, 20.891], [10.124, 4.608, 15.276], [5.808, 1.675, 15.705], [8.698, 6.186, 16.884], [2.093, 6.402, 18.562], [7.518, 1.112, 22.651], [2.22, 9.857, 20.685], [0.978, 2.859, 22.273], [7.518, 8.114, 22.662], [8.336, 10.407, 16.891], [7.518, 4.607, 22.657], [5.075, 4.613, 22.699], [1.696, 0.708, 15.374], [5.074, 8.107, 22.702], [4.753, 2.861, 20.886], [1.035, 4.688, 18.131], [8.674, 1.085, 19.113], [8.724, 4.632, 19.081], [3.403, 1.088, 19.011], [9.987, 1.234, 15.172], [6.223, 2.859, 22.28], [9.996, 9.858, 20.894], [4.72, 1.142, 17.239], [3.174, 10.237, 16.721], [7.474, 2.917, 18.629], [5.076, 1.111, 22.702], [7.469, 6.367, 20.702], [6.222, 9.858, 22.283], [1.184, 10.065, 13.686], [0.931, 8.016, 18.502], [10.246, 2.971, 14.188], [0.973, 6.359, 22.276], [2.198, 2.852, 18.525], [1.977, 9.835, 18.516], [0.849, 1.023, 18.957], [3.635, 8.109, 21.171], [6.217, 6.36, 22.283], [3.382, 4.678, 19.11], [8.757, 2.786, 17.08], [8.882, 8.111, 21.184], [3.749, 2.977, 17.168], [7.468, 9.86, 20.698], [7.451, 6.236, 18.516], [4.752, 6.361, 20.883], [10.33, 4.613, 22.704], [1.719, 2.514, 14.337], [2.271, 8.112, 22.649], [6.189, 1.37, 18.591], [9.998, 6.362, 20.89], [4.55, 8.103, 16.818], [7.319, 10.007, 18.547], [0.688, 10.044, 16.795], [3.638, 4.61, 21.168], [5.608, 9.635, 17.584], [3.461, 8.178, 18.857], [2.225, 2.862, 20.685], [5.366, 8.308, 14.977], [2.271, 4.606, 22.642], [8.807, 6.252, 14.843], [3.64, 1.109, 21.168], [8.886, 4.611, 21.183], [10.331, 1.11, 22.702], [10.0, 2.863, 20.89], [0.976, 9.857, 22.275], [3.232, 6.354, 16.823], [8.888, 1.11, 21.18], [2.271, 1.107, 22.639], [8.082, 2.733, 13.757], [9.975, 1.115, 17.433], [2.222, 6.366, 20.689], [10.329, 8.107, 22.706], [7.473, 2.865, 20.696], [1.181, 2.226, 16.838], [2.195, 4.45, 15.718], [7.976, 8.004, 14.518], [6.897, 10.384, 14.17], [7.784, 1.169, 15.301], [9.706, 8.291, 16.935], [6.313, 4.44, 18.236], [5.336, 1.027, 13.875], [8.153, 8.145, 18.967], [5.804, 6.809, 17.541], [2.826, 3.814, 12.801], [4.58, 4.873, 17.555], [0.063, 8.349, 13.236], [9.8, 4.498, 17.296]]}, "structure_after_r2SCAN": {"cell_angstrom": [10.5, 10.5, 28.0], "elements": "O O O O Si O O Si Si Si O O Si O O O O Si Si O O O O O Si Si O Si O O O O O Si Si Si O Si Si Si Si O O O O O O Si O O O O O O O O O O Si Si Si O O Si O O Si O O O Si O O O O O Hf O O Hf O O O O Hf O O O O O O O Hf O Hf O Hf O O Hf O O Hf Hf Hf Hf O Hf Hf O O Hf O O Hf O O O O O O Hf Hf O Hf O O O O O Hf Hf Hf O O Hf O Hf O O Hf O O O O Ag O O Mg Ag O Mg O O Ag Mg Ag Mg", "tags": "10110100000110001001000101100101011111111000110110010101111011101001000121111222212212211111221112221112111221121212212121112112121222221221122211111111111111", "positions_angstrom": [[2.362, 7.018, 10.397], [8.428, 9.501, 7.44], [1.356, 2.4, 9.551], [9.965, 6.642, 12.787], [6.46, 1.243, 5.964], [4.798, 8.113, 10.451], [7.334, 5.438, 5.68], [0.918, 10.482, 6.478], [5.293, 10.36, 8.208], [8.407, 6.592, 6.139], [3.147, 2.494, 6.047], [8.492, 4.7, 11.814], [6.361, 8.097, 10.959], [2.041, 4.934, 6.017], [6.105, 4.55, 7.93], [6.341, 0.931, 7.556], [5.344, 0.123, 9.798], [0.314, 2.493, 8.29], [7.405, 8.448, 8.136], [1.366, 10.258, 10.05], [0.814, 1.424, 7.2], [8.409, 8.034, 5.308], [5.873, 8.886, 7.747], [4.744, 5.041, 10.283], [0.693, 5.272, 6.884], [6.935, 9.248, 13.89], [5.279, 1.716, 11.965], [3.574, 0.929, 6.092], [9.287, 2.164, 8.683], [5.28, 2.673, 9.524], [3.861, 0.274, 7.567], [3.658, 0.464, 13.937], [2.281, 0.068, 5.58], [0.27, 9.467, 9.168], [3.528, 7.632, 11.332], [10.017, 5.271, 11.886], [4.137, 6.43, 12.309], [0.968, 6.645, 9.646], [8.98, 1.23, 10.002], [7.615, 4.384, 13.158], [2.664, 10.366, 12.818], [7.872, 6.982, 7.631], [10.147, 10.115, 5.529], [5.003, 0.852, 5.294], [6.53, 8.929, 12.32], [0.047, 7.974, 9.694], [0.218, 3.897, 7.549], [5.849, 1.519, 10.507], [2.345, 1.141, 11.796], [9.927, 5.966, 6.114], [1.153, 6.205, 8.112], [7.6, 5.628, 14.219], [7.592, 0.254, 5.303], [3.0, 8.918, 12.177], [3.555, 4.084, 8.057], [7.491, 1.447, 10.51], [6.622, 6.543, 11.344], [6.022, 4.377, 12.626], [1.182, 1.242, 10.686], [6.264, 4.364, 6.298], [5.398, 5.557, 11.678], [9.388, 10.232, 9.523], [0.137, 5.511, 10.415], [4.898, 4.13, 8.971], [10.129, 1.467, 11.177], [6.743, 2.852, 5.849], [3.355, 4.049, 6.432], [0.412, 4.159, 12.614], [0.94, 9.397, 7.682], [4.732, 4.597, 5.743], [8.635, 9.6, 5.831], [7.38, 8.471, 9.762], [5.096, 10.621, 20.779], [10.584, 5.372, 15.252], [5.987, 2.092, 15.467], [8.97, 6.897, 16.739], [2.43, 7.114, 18.477], [7.865, 1.874, 22.538], [2.567, 10.619, 20.573], [1.325, 3.621, 22.161], [7.864, 8.877, 22.55], [8.617, 11.095, 16.786], [7.864, 5.37, 22.545], [5.421, 5.375, 22.587], [1.936, 1.077, 15.224], [5.421, 8.869, 22.59], [5.1, 3.623, 20.774], [1.374, 5.402, 18.094], [9.012, 1.823, 18.995], [9.069, 5.392, 18.972], [3.746, 1.829, 18.901], [10.317, 1.65, 15.096], [6.57, 3.622, 22.167], [10.343, 10.62, 20.782], [5.014, 1.836, 17.13], [3.467, 10.893, 16.64], [7.855, 3.675, 18.499], [5.423, 1.874, 22.59], [7.816, 7.13, 20.59], [6.568, 10.621, 22.171], [1.326, 10.235, 13.745], [1.271, 8.727, 18.505], [10.673, 3.514, 14.465], [1.319, 7.122, 22.163], [2.486, 3.579, 18.378], [2.314, 10.541, 18.46], [1.219, 1.825, 18.801], [3.982, 8.871, 21.058], [6.564, 7.122, 22.171], [3.743, 5.424, 18.998], [9.161, 3.539, 16.952], [9.229, 8.873, 21.072], [4.047, 3.7, 17.025], [7.814, 10.623, 20.586], [7.788, 6.992, 18.408], [5.098, 7.123, 20.771], [10.677, 5.375, 22.592], [2.092, 2.852, 14.224], [2.618, 8.874, 22.537], [6.546, 2.158, 18.377], [10.345, 7.125, 20.778], [4.848, 8.81, 16.768], [7.622, 10.747, 18.446], [0.978, 10.67, 16.823], [3.984, 5.372, 21.055], [5.898, 10.36, 17.537], [3.796, 8.93, 18.768], [2.571, 3.624, 20.573], [5.728, 8.866, 14.93], [2.618, 5.368, 22.53], [9.094, 6.721, 14.683], [3.986, 1.872, 21.056], [9.232, 5.374, 21.07], [10.678, 1.873, 22.59], [10.347, 3.625, 20.778], [1.323, 10.619, 22.162], [3.554, 7.103, 16.738], [9.235, 1.873, 21.067], [2.618, 1.869, 22.526], [8.404, 3.203, 13.932], [10.282, 1.811, 17.322], [2.568, 7.128, 20.577], [10.676, 8.87, 22.594], [7.82, 3.627, 20.584], [1.372, 3.01, 16.616], [2.638, 5.058, 15.487], [8.332, 8.502, 14.267], [7.203, 10.815, 13.887], [8.05, 1.581, 15.081], [10.095, 8.873, 16.817], [6.69, 5.164, 18.037], [5.487, 1.218, 13.801], [8.499, 8.898, 18.842], [6.092, 7.553, 17.549], [3.583, 3.194, 12.621], [4.924, 5.607, 17.452], [-0.137, 8.876, 12.838], [10.161, 5.278, 17.23]]}, "run_times": ["melt and quench of 2 cells with the learned potential PET-MAD, 64 runs (158 atoms): 2,712 to 5,168 s each on 4 vCPUs (AMD EPYC, Intel Xeon).", "r²SCAN relaxation, 124 runs (158 atoms): 103 to 993 s each on 16 vCPUs (AMD EPYC, Intel Xeon).", "HSE06 single point, 3 runs (158 atoms): 887 to 1,082 s each on 16 vCPUs (Intel Xeon)."]}